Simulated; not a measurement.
{"material": "amorphous Ge₃₉Sn₈Te₅₃", "family": "infrared chalcogenide glasses", "design": {"base": "Te", "second": "Ge", "second_percent": 39, "third": "Sn", "third_percent": 8, "fourth": null, "fourth_percent": 0}, "nominal_atomic_percent": {"Ge": 39.0, "Sn": 8.0, "Te": 53.0}, "method": "A learned potential (a NEP) cooled 6 melts of about 100 atoms (starting temperature 1200 K) at 0.7 to 2.1 K/ps, under 0.3 GPa, and another, PET-MAD, annealed them. r²SCAN+rVV10 then relaxed each glass's atoms and volume at 0 K. The melts were cooled under a load, which was chosen to bring six trial glasses near their measured densities. So fast a quench leaves more disorder than a real glass has, and the composition may really crystallise or unmix. The cells were relaxed in r²SCAN+rVV10 at one k-point, without spin, first by VASP and then more tightly by our DFT code, which moved a cell's atoms by up to 0.93 Å. The density, the neighbours, the spectrum and HSE06's levels are our DFT code's, of the cells as it left them. The moduli, the formation energy and any dielectric constant are VASP's, of the cells as VASP had left them. A cell counts as relaxed if no force is over 0.15 eV/Å. A learned potential proposes how the ions follow a strain or a field, and directions in which it slides are pinned. That can leave one cell's modulus a fifth too high. The moduli are Voigt's averages, an upper bound. Neighbours are counted within 0.4 Å of the sum of their covalent radii but not across four-membered rings, and their means are over the atoms. The mean bond length averages each kind of bond's median. The formation energy is from the elements' crystals and molecules, whose runs had their own cutoff and k-meshes, with no correction. The electrons' responses are plain r²SCAN's. The spectrum is our DFT code's, of independent electrons on a 2×2×2 mesh, with the empty bands raised by HSE06's shift. Tauc's line is fitted where α is 100,000 to 400,000 per cm. The index is at 1550 nm, from that spectrum alone. The index leaves out the defects' absorption, below the Tauc gap or under 0.25 eV in r²SCAN. A nearly gapless cell's index can be a fifth from the others'. The gap between a cell's HSE06 levels is left out where its gap at Γ in r²SCAN+rVV10 is under 0.25 eV, as such a cell may have a lower state with spin. In plain r²SCAN the mean gap of the cells whose HSE06 gaps are given is 0.34 eV at Γ, but 0.10 eV on the spectrum's mesh, so a gap at Γ can overstate a cell's band gap.", "check_against_measurements": {"summary": "Against measurements on chalcogenide films and glasses, this method's mean error, and its root-mean-square error in a change, were: density 3% low and 4% (32 cases, and 1 with no value); Young's modulus 14% low and 20% (32 cases); index 7% high and 11% (18 cases); dielectric constant κ 4% high and 24% (8 cases, and 2 with no value); Tauc gap 22% low and 29% (27 cases). Over amorphous materials of all sorts, they were 1% high and 2% for 50 bond lengths, and 1% high and 13% for 53 coordination numbers. Between like materials the Tauc gap did no better than predicting no change. There were too few cases to judge dielectric constant κ. No formation energy or thermal conductivity was compared. The check didn't have our DFT code's relaxation, spectra and levels, so the errors with those are untested.", "properties": {"density": {"bar": "met", "least_change_taken_as_resolved": "10%"}, "Young's modulus": {"bar": "missed, with an error in a change of 20%, against a bar of 13% and 44% for predicting no change", "least_change_taken_as_resolved": "22%"}, "refractive index": {"bar": "missed, with an error in a change of 11%, against a bar of 3.5% and 22% for predicting no change", "least_change_taken_as_resolved": "13%"}, "mean bond length": {"bar": "missed, with an error in a change of 2.7% among films, against a bar of 2% and 22% for predicting no change", "least_change_taken_as_resolved": "4%"}, "mean coordination number": {"bar": "missed, with an error in a change of 13% (15% among films), against a bar of 10% and 69% for predicting no change", "least_change_taken_as_resolved": "17%"}}, "failed": {"Tauc gap, between like materials": "an error in a change of 29%, against a bar of 9% and 24% for predicting no change"}}, "density_g_per_cm3": {"mean": 5.629, "standard_error": 0.03, "cells": 6}, "youngs_modulus_gpa": null, "refractive_index": null, "tauc_gap_ev": {"mean": 0.366, "standard_error": 0.076, "cells": 6}, "mean_coordination": {"mean": 2.943, "standard_error": 0.011, "cells": 6}, "mean_bond_length_angstrom": {"mean": 2.746, "standard_error": 0.008, "cells": 6}, "formation_energy_ev_per_atom": {"mean": 0.02, "standard_error": 0.003, "cells": 6}, "reuss_lower_bound_on_youngs_modulus_gpa": null, "neighbours": {"Ge": {"Ge": {"number": 0.684, "median_distance_angstrom": 2.551}, "Sn": {"number": 0.034, "median_distance_angstrom": 2.823}, "Te": {"number": 2.765, "median_distance_angstrom": 2.712}}, "Sn": {"Ge": {"number": 0.167, "median_distance_angstrom": 2.823}, "Te": {"number": 2.958, "median_distance_angstrom": 3.003}}, "Te": {"Ge": {"number": 2.035, "median_distance_angstrom": 2.712}, "Sn": {"number": 0.447, "median_distance_angstrom": 3.003}, "Te": {"number": 0.038, "median_distance_angstrom": 2.863}}}, "spectrum": {"note": "Near and below the gap it includes the defect states that so fast a quench leaves. There one cell's transition can dominate, and so coarse a mesh can exaggerate it. Points that those lowest transitions dominate are left out.", "photon_energy_ev": [0.9, 1.4, 1.9, 2.4, 2.9, 3.4], "epsilon_2": [9.8, 11.804, 15.043, 17.285, 18.321, 17.63]}, "each_cells_hse06_gap_between_levels_at_gamma_ev": [0.406, null, null, null, 0.411, 0.655], "hse06_shift_of_the_spectrum_ev": 0.227, "each_cells_refractive_index": null, "notes_on_the_results": {"why_null": "Values of youngs_modulus_gpa, reuss_lower_bound_on_youngs_modulus_gpa, refractive_index and each_cells_refractive_index that aren't known to be sound are left out.", "remarks": ["4 of the 6 melts showed Bragg peaks at first, and ended amorphous only when cooled again, faster.", "Cell 1 gave no response to a field. As VASP had left it, its gap in r²SCAN is under 0.25 eV, which is too narrow for a finite field.", "Cell 2 gave no response to a field. As VASP had left it, its gap in r²SCAN is under 0.25 eV, which is too narrow for a finite field.", "Cell 3 gave no response to a field. As VASP had left it, its gap in r²SCAN is under 0.25 eV, which is too narrow for a finite field.", "Cell 4 gave no response to a field. As VASP had left it, its gap in r²SCAN is under 0.25 eV, which is too narrow for a finite field.", "HSE06's highest filled and lowest empty levels at Γ may be a defect's.", "HSE06's shift is how much further apart it puts the six levels on each side of the gap, on average, than r²SCAN does.", "Tauc's line is fitted to the cells' mean r²SCAN spectrum of independent electrons, raised by HSE06's shift, where α is 100,000 to 400,000 cm⁻¹.", "The cells that have a spectrum have a mean density of 5.629 g/cm³."]}, "run_times": ["melt and quench on a learned NEP in LAMMPS, and an anneal on PET-MAD-S 1.6, 6 runs (100 atoms): 862 to 1,307 s each on 4 vCPUs (AMD EPYC, Intel Xeon).", "r²SCAN+rVV10 relaxation in our DFT code, 6 runs (100 atoms): 51 to 247 s each on 8 vCPUs (AMD EPYC).", "r²SCAN optical spectrum and HSE06 levels in our DFT code, 6 runs (100 atoms): 114 to 317 s each on 16 vCPUs (AMD EPYC, Intel Xeon)."]}